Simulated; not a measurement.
{"formula": "Sc2OSe2", "space_group": "C2/m", "property": "relaxed structure and formation energy", "method": {"name": "r²SCAN", "program": "dft", "known_error": "On compounds other than oxides and halides in our tests, it missed measured formation enthalpies by 0.06 eV per atom and volumes by 1.6% on average. Its competing phases and elements may have used one too. Put on one zero, their energies agreed within 0.13 meV per atom in nine of ten, but about one magnetic run in fifty ended in another state."}, "notes": ["A learned potential took the relaxation's first steps, and DFT finished it. No distortion of lower symmetry was looked for, except any that an order of spins or orbitals brings, so the crystal may be unstable against one.", "The hull is built from a list of measured and predicted phases of these elements, in the same method. Most of those were relaxed by a learned potential and then loosely by DFT, which in a few left the potential's cell as it was.", "In our tests the cohesive energies of 22 transition metals missed by 0.4 eV per atom on average, and a compound carries its elements' errors in proportion.", "A label such as Sc1 counts that element's sites, in the structure's order.", "The formation energy is relative to hcp Sc (ferromagnetic in r²SCAN, unlike the real metal; the moments lower that metal by about 40 meV per Sc atom), O₂ molecules and trigonal Se.", "Our list of phases has no other structure of this formula, so none was compared.", "The gap in r²SCAN is typically 20 to 30% too narrow, by our tests."], "values": {"formation_energy_eV_per_atom": -2.555, "energy_above_hull_meV_per_atom": 44, "cohesive_energy_eV_per_atom": 5.75, "band_gap_eV": 1.41, "gap_is_direct": false, "least_direct_gap_eV": 1.83, "density_g_per_cm3": 4.32, "volume_Å3_per_atom": 20.28, "magnetic_order": "none", "dimensions_of_bonding": 3, "is_polar": false, "nearest_neighbours_Å": {"Sc–O": 1.99, "Sc–Se": 2.63}, "neighbours": {"Sc1": "2 O at 2.00 and 2.01 Å (81° apart) and 4 Se (2 at 2.73, 1 at 2.82 and 1 at 2.93 Å) [ScO₂Se₄ octahedron, uneven bonds, angles 81 to 116°]", "Sc2": "1 O at 1.99 Å and 5 Se at 2.63 to 2.84 Å [ScOSe₅ octahedron, angles 84 to 104°]", "O": "3 Sc (1 at 1.99, 1 at 2.00 and 1 at 2.01 Å)", "Se1": "5 Sc at 2.71 to 2.93 Å", "Se2": "4 Sc (1 at 2.63, 2 at 2.73 and 1 at 2.84 Å)"}, "shortest_distances_of_other_pairs_Å": {"Sc–Sc": 3.04}, "lowest_mixture_of_other_formulas": [{"formula": "Sc2Se3", "space_group": "Fddd", "share_of_atoms": 0.667, "formation_energy_eV_per_atom": -1.97, "structure_is_from": "the Materials Project"}, {"formula": "Sc2O3", "space_group": "Ia-3", "share_of_atoms": 0.333, "formation_energy_eV_per_atom": -3.857, "structure_is_from": "the Materials Project"}], "energy_above_that_mixture_meV_per_atom": 44}, "structure": {"cell": {"a": 11.836, "b": 5.41, "c": 7.361, "beta": 120.63}, "sites": [["Sc", "4i", 0.0246, 0, 0.3163], ["Sc", "4i", 0.3079, 0, 0.8802], ["O", "4i", 0.1269, 0, 0.6318], ["Se", "4i", 0.1805, 0, 0.1093], ["Se", "4i", 0.4601, 0, 0.7164]], "relaxed_in": "r²SCAN", "before_relaxation": {"source": "a calculated one from the Alexandria database", "space_group": "C2/m", "cell": {"a": 11.892, "b": 5.434, "c": 7.402, "beta": 120.33}, "sites": [["Sc", "4i", 0.0232, 0, 0.3148], ["Sc", "4i", 0.3079, 0, 0.8794], ["O", "4i", 0.1273, 0, 0.6303], ["Se", "4i", 0.1802, 0, 0.1092], ["Se", "4i", 0.4623, 0, 0.7192]]}}, "notes_on_the_results": {"notes": ["Through its 2 O and 4 Se, Sc1 shares edges with 7 Sc, and corners with 4 Sc (Sc–O/Se–Sc 143 to 175°). Through its 1 O and 5 Se, Sc2 shares edges with 8 Sc, and corners with 4 Sc (Sc–O/Se–Sc 143 to 175°).", "The relaxed crystal is itself among the listed phases, one from Alexandria.", "No moments survive from a start with parallel spins.", "The band gap is indirect, from Γ to the zone-boundary point k = (1, 0, 0). The least direct gap lies at Γ. Here k is in the reciprocal axes of the conventional cell."]}, "run_times": {"relaxation_and_ground_state": ["The learned potential PET-MAD, first guess at the structure, which DFT may not use (10 atoms): 10 s on 4 vCPUs (AMD EPYC).", "r²SCAN single point (10 atoms, 45 k-points, spin-polarised): 9 s on 4 vCPUs (Intel Xeon 6975P-C).", "r²SCAN single point (10 atoms, 192 k-points): 11 s on 16 vCPUs (Intel Xeon).", "r²SCAN relaxation (10 atoms, 45 k-points, 5 steps): 11 s on 4 vCPUs (Intel Xeon 6975P-C).", "r²SCAN single point with band energies, 2 runs (10 atoms, 45 k-points): 9 s (bands at 10 k-points) and 10 s (bands at 78 k-points) on 4 vCPUs (Intel Xeon).", "Together these used 6.2 vCPU-minutes."]}}